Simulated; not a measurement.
{"formula": "Sc8As4Se3", "space_group": "C2/m", "property": "surface energy and work function", "of": {"face": "(0 0 1)", "terminations": ["Sc4As3, with Sc4AsSe3 at 2.72 Å beneath it as cut", "Sc4AsSe3, with Sc4As3 at 2.72 Å beneath it as cut"]}, "method": {"name": "r²SCAN on a slab", "program": "dft", "known_error": "In our r²SCAN tests, work functions were 0.2 eV too low on average and up to 0.7 (37 faces of 16 crystals), and five elements' mean surface energies within 21% of measurement; compounds' are untested."}, "notes": ["The surface stress is rough: in our test on one face of a metal, it went from 0.8 to 1.9 N/m with the mesh and the thickness.", "The cut breaks 6.8 Sc–As (2.65 to 2.72 Å) and 5.1 Sc–Se (2.72 to 2.75 Å) bonds per nm², for the two new faces together.", "The slab's two sides differ, so its energy and stress are their means, and any pair of numbers is in the order of the terminations.", "The slab is bare and stoichiometric. A learned potential (PET-OMat) chose its cut and starting positions, from which r²SCAN relaxed it, with its middle held. A reconstruction may have been missed, and no other thickness was tried."], "values": {"mean_surface_energy_J_per_m2": 0.65, "work_function_eV": [3.48, 3.25], "mean_tensile_surface_stress_averaged_over_directions_N_per_m": 1.6, "outer_atoms_move_out_from_slab_middle_A": [{"Sc": -0.12, "As": {"least": 0.09, "greatest": 0.2}}, {"Sc": {"least": -0.54, "greatest": -0.1}, "Se": 0.15, "As": 0.16}]}, "structure": {"cell": {"a": 10.84, "b": 10.855, "c": 7.668, "beta": 134.85}, "sites": [["Sc", "4g", 0, 0.2464, 0], ["Sc", "4h", 0, 0.2551, 0.5], ["Sc", "4i", 0.2474, 0, 0.4881], ["Sc", "4i", 0.2515, 0, 0.0056], ["As", "2a", 0, 0, 0], ["As", "2d", 0, 0.5, 0.5], ["As", "4e", 0.25, 0.25, 0], ["Se", "2c", 0, 0, 0.5], ["Se", "4f", 0.25, 0.25, 0.5]], "relaxed_in": "r²SCAN", "starting_structure": "a calculated one from the Alexandria database", "slab": {"atoms": 30, "thickness_A": 10.9, "surface_cell": {"a": 7.67, "b": 7.67, "gamma": 90.1}}}, "ground_state": {"method": "r²SCAN", "program": "dft", "energy_above_hull_meV_per_atom": 52, "magnetic_order": "none"}, "run_times": {"this_property": ["The learned potential PET-OMat, first guess at the structure, which DFT may not use (15 atoms): 10 s on 4 vCPUs (Intel Xeon).", "The learned potential PET-OMat, screening and relaxations of candidate slabs, 3 runs (at most 112 atoms): from 31 s (1 face) to 1.8 min (12 faces) on 16 vCPUs, summing to 3.4 min.", "r²SCAN relaxation in a fixed cell (30 atoms, 25 k-points, cell with vacuum, 5 steps): 4.2 min on 4 vCPUs (Intel Xeon Platinum 8375C).", "r²SCAN relaxation in a fixed cell, 2 runs (30 atoms, 25 k-points, cell with vacuum): 42 s (4 steps) and 2.7 min (8 steps) on 16 vCPUs (AMD EPYC).", "r²SCAN single point, 2 runs: 1.7 min (15 atoms, 768 k-points) and 2.4 min (30 atoms, 64 k-points, cell with vacuum) on 4 vCPUs (Intel Xeon 6975P-C).", "r²SCAN single point, 4 runs: from 65 s (15 atoms, 768 k-points) to 82 s (30 atoms, 64 k-points, cell with vacuum) on 16 vCPUs, summing to 4.7 min.", "Together these used 3.6 vCPU-hours.", "These runs were for 3 cuts of its faces together."]}}